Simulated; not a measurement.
{"series": "on hydroxylated hexagonal La₂O₃(0001), with 10.0 OH per nm²: first a precursor of Al binds at O–H and loses Me as CH₄; and in this step H₂O replaces the grafted group's Me with OH, releasing CH₄", "what_changes": "the rest of the precursor", "about": "These values are gathered from the members' own records, and the series may have further members that aren't given here. A pair of members is compared in the methods that have both. The methods disagree on it if two put it in opposite orders, each by more than any stated margin, and it's otherwise too close to tell if one is within that margin. Signs are counted likewise. A percentage is null where the mean size is within the margin. Agreement between methods doesn't show that they're right.", "quantities": [{"quantity": "the barrier from the lowest earlier minimum on the surface to the saddle, in eV", "methods_and_checks": ["Plane-wave PAW DFT on slabs in the DFT code, with no zero-point terms. A learned potential proposed the structures, r²SCAN+rVV10 converged them, and any other method is a single point on those. This sort of step missed our check against measurements. Against 4 measured apparent activation energies, of silanes with silica's OH and of water with Al–CH₃, with zero-point terms added, r²SCAN+rVV10 was off by 0.27 eV on average (31% of their mean size), and too low in 2. On the same structures the error was 0.26 eV (30%) in HSE06-D3(BJ), 0.28 eV (33%) in rev-vdW-DF2, 0.48 eV (56%) in RPBE. Of 5 differences over 0.3 eV between those cases, r²SCAN+rVV10 had the right sign in 3, and was off by 0.45 eV (55%) on average. One reference was measured in supercritical CO₂, and one is our slope through two measured rates. No barrier of a metal precursor, or on a nitride, was checked. As a rough test of energies, one molecule's ligand exchanges in r²SCAN+rVV10 released this share of a whole cycle's measured heat, which includes the film's condensation: 72% for Al₂O₃. RPBE has no dispersion term, so can put a state that dispersion binds, as it does a large adsorbed molecule, far too high. The methods' agreement is therefore also counted without it."], "members": [{"member": "AlMe₂(OiPr) monomer", "r²SCAN+rVV10": 1.1, "HSE06-D3(BJ)": 1.22, "rev-vdW-DF2": 1.12, "RPBE": 1.11, "ωB97M-V": 1.26}, {"member": "AlMe₂Cl monomer", "note": "Only a later part of the step has a saddle."}, {"member": "AlMe₃ monomer", "note": "Its own record lists a doubt. It counts from the gas bound at another site.", "r²SCAN+rVV10": 1.13, "HSE06-D3(BJ)": 1.24, "rev-vdW-DF2": 1.15, "RPBE": 1.2, "ωB97M-V": 1.19}], "agreement": {"margin": 0.03, "all methods but RPBE": {"on_each_member's_sign": {"agree": 2, "disagree": 0}, "on_each_pair's_order": {"agree": 0, "disagree": 0, "too_close_to_tell": 1}}, "all methods": {"on_each_member's_sign": {"agree": 2, "disagree": 0}, "on_each_pair's_order": {"agree": 0, "disagree": 1}}, "HSE06-D3(BJ) against r²SCAN+rVV10": {"on_each_member's_sign": {"agree": 2, "disagree": 0}, "on_each_pair's_order": {"agree": 0, "disagree": 0, "too_close_to_tell": 1}, "mean_difference": 0.115, "mean_absolute_difference_as_percent_of_the_mean_size": 10.3, "mean_absolute_difference_in_changes_between_members_as_percent_of_their_mean_size": null}, "rev-vdW-DF2 against r²SCAN+rVV10": {"on_each_member's_sign": {"agree": 2, "disagree": 0}, "on_each_pair's_order": {"agree": 0, "disagree": 0, "too_close_to_tell": 1}, "mean_difference": 0.02, "mean_absolute_difference_as_percent_of_the_mean_size": 1.8, "mean_absolute_difference_in_changes_between_members_as_percent_of_their_mean_size": null}, "ωB97M-V against r²SCAN+rVV10": {"on_each_member's_sign": {"agree": 2, "disagree": 0}, "on_each_pair's_order": {"agree": 0, "disagree": 0, "too_close_to_tell": 1}, "mean_difference": 0.11, "mean_absolute_difference_as_percent_of_the_mean_size": 9.9, "mean_absolute_difference_in_changes_between_members_as_percent_of_their_mean_size": null}, "RPBE against r²SCAN+rVV10": {"on_each_member's_sign": {"agree": 2, "disagree": 0}, "on_each_pair's_order": {"agree": 0, "disagree": 0, "too_close_to_tell": 1}, "mean_difference": 0.04, "mean_absolute_difference_as_percent_of_the_mean_size": 3.6, "mean_absolute_difference_in_changes_between_members_as_percent_of_their_mean_size": null}}}, {"quantity": "the largest rise on the whole way from the reactants to the products, any desorption included, in eV", "methods_and_checks": ["Plane-wave PAW DFT on slabs in the DFT code, with no zero-point terms. A learned potential proposed the structures, r²SCAN+rVV10 converged them, and any other method is a single point on those. This sort of step missed our check against measurements. Against 4 measured apparent activation energies, of silanes with silica's OH and of water with Al–CH₃, with zero-point terms added, r²SCAN+rVV10 was off by 0.27 eV on average (31% of their mean size), and too low in 2. On the same structures the error was 0.26 eV (30%) in HSE06-D3(BJ), 0.28 eV (33%) in rev-vdW-DF2, 0.48 eV (56%) in RPBE. Of 5 differences over 0.3 eV between those cases, r²SCAN+rVV10 had the right sign in 3, and was off by 0.45 eV (55%) on average. One reference was measured in supercritical CO₂, and one is our slope through two measured rates. No barrier of a metal precursor, or on a nitride, was checked. As a rough test of energies, one molecule's ligand exchanges in r²SCAN+rVV10 released this share of a whole cycle's measured heat, which includes the film's condensation: 72% for Al₂O₃. RPBE has no dispersion term, so can put a state that dispersion binds, as it does a large adsorbed molecule, far too high. The methods' agreement is therefore also counted without it."], "members": [{"member": "AlMe₂(OiPr) monomer", "r²SCAN+rVV10": 1.1, "HSE06-D3(BJ)": 1.22, "rev-vdW-DF2": 1.12, "RPBE": 1.11, "ωB97M-V": 1.26}, {"member": "AlMe₂Cl monomer", "note": "Only a later part of the step has a saddle."}, {"member": "AlMe₃ monomer", "note": "Its own record lists a doubt. It counts from the gas bound at another site.", "r²SCAN+rVV10": 1.13, "HSE06-D3(BJ)": 1.24, "rev-vdW-DF2": 1.15, "RPBE": 1.2, "ωB97M-V": 1.19}], "agreement": {"margin": 0.03, "all methods but RPBE": {"on_each_member's_sign": {"agree": 2, "disagree": 0}, "on_each_pair's_order": {"agree": 0, "disagree": 0, "too_close_to_tell": 1}}, "all methods": {"on_each_member's_sign": {"agree": 2, "disagree": 0}, "on_each_pair's_order": {"agree": 0, "disagree": 1}}, "HSE06-D3(BJ) against r²SCAN+rVV10": {"on_each_member's_sign": {"agree": 2, "disagree": 0}, "on_each_pair's_order": {"agree": 0, "disagree": 0, "too_close_to_tell": 1}, "mean_difference": 0.115, "mean_absolute_difference_as_percent_of_the_mean_size": 10.3, "mean_absolute_difference_in_changes_between_members_as_percent_of_their_mean_size": null}, "rev-vdW-DF2 against r²SCAN+rVV10": {"on_each_member's_sign": {"agree": 2, "disagree": 0}, "on_each_pair's_order": {"agree": 0, "disagree": 0, "too_close_to_tell": 1}, "mean_difference": 0.02, "mean_absolute_difference_as_percent_of_the_mean_size": 1.8, "mean_absolute_difference_in_changes_between_members_as_percent_of_their_mean_size": null}, "ωB97M-V against r²SCAN+rVV10": {"on_each_member's_sign": {"agree": 2, "disagree": 0}, "on_each_pair's_order": {"agree": 0, "disagree": 0, "too_close_to_tell": 1}, "mean_difference": 0.11, "mean_absolute_difference_as_percent_of_the_mean_size": 9.9, "mean_absolute_difference_in_changes_between_members_as_percent_of_their_mean_size": null}, "RPBE against r²SCAN+rVV10": {"on_each_member's_sign": {"agree": 2, "disagree": 0}, "on_each_pair's_order": {"agree": 0, "disagree": 0, "too_close_to_tell": 1}, "mean_difference": 0.04, "mean_absolute_difference_as_percent_of_the_mean_size": 3.6, "mean_absolute_difference_in_changes_between_members_as_percent_of_their_mean_size": null}}}, {"quantity": "the saddle's energy from the gas, in eV", "methods_and_checks": ["Plane-wave PAW DFT on slabs in the DFT code, with no zero-point terms. A learned potential proposed the structures, r²SCAN+rVV10 converged them, and any other method is a single point on those. This sort of step missed our check against measurements. Against 4 measured apparent activation energies, of silanes with silica's OH and of water with Al–CH₃, with zero-point terms added, r²SCAN+rVV10 was off by 0.27 eV on average (31% of their mean size), and too low in 2. On the same structures the error was 0.26 eV (30%) in HSE06-D3(BJ), 0.28 eV (33%) in rev-vdW-DF2, 0.48 eV (56%) in RPBE. Of 5 differences over 0.3 eV between those cases, r²SCAN+rVV10 had the right sign in 3, and was off by 0.45 eV (55%) on average. One reference was measured in supercritical CO₂, and one is our slope through two measured rates. No barrier of a metal precursor, or on a nitride, was checked. As a rough test of energies, one molecule's ligand exchanges in r²SCAN+rVV10 released this share of a whole cycle's measured heat, which includes the film's condensation: 72% for Al₂O₃. RPBE has no dispersion term, so can put a state that dispersion binds, as it does a large adsorbed molecule, far too high. The methods' agreement is therefore also counted without it."], "members": [{"member": "AlMe₂(OiPr) monomer", "r²SCAN+rVV10": 0.3, "HSE06-D3(BJ)": 0.46, "rev-vdW-DF2": 0.43, "RPBE": 0.98, "ωB97M-V": 0.56}, {"member": "AlMe₂Cl monomer", "note": "Only a later part of the step has a saddle."}, {"member": "AlMe₃ monomer", "note": "Its own record lists a doubt.", "r²SCAN+rVV10": 0.07, "HSE06-D3(BJ)": 0.22, "rev-vdW-DF2": 0.22, "RPBE": 0.82, "ωB97M-V": 0.22}], "agreement": {"margin": 0.03, "all methods but RPBE": {"on_each_member's_sign": {"agree": 2, "disagree": 0}, "on_each_pair's_order": {"agree": 1, "disagree": 0}}, "all methods": {"on_each_member's_sign": {"agree": 2, "disagree": 0}, "on_each_pair's_order": {"agree": 1, "disagree": 0}}, "HSE06-D3(BJ) against r²SCAN+rVV10": {"on_each_member's_sign": {"agree": 2, "disagree": 0}, "on_each_pair's_order": {"agree": 1, "disagree": 0}, "mean_difference": 0.155, "mean_absolute_difference_as_percent_of_the_mean_size": 83.8, "mean_absolute_difference_in_changes_between_members_as_percent_of_their_mean_size": 4.3}, "rev-vdW-DF2 against r²SCAN+rVV10": {"on_each_member's_sign": {"agree": 2, "disagree": 0}, "on_each_pair's_order": {"agree": 1, "disagree": 0}, "mean_difference": 0.14, "mean_absolute_difference_as_percent_of_the_mean_size": 75.7, "mean_absolute_difference_in_changes_between_members_as_percent_of_their_mean_size": 8.7}, "ωB97M-V against r²SCAN+rVV10": {"on_each_member's_sign": {"agree": 2, "disagree": 0}, "on_each_pair's_order": {"agree": 1, "disagree": 0}, "mean_difference": 0.205, "mean_absolute_difference_as_percent_of_the_mean_size": 110.8, "mean_absolute_difference_in_changes_between_members_as_percent_of_their_mean_size": 47.8}, "RPBE against r²SCAN+rVV10": {"on_each_member's_sign": {"agree": 2, "disagree": 0}, "on_each_pair's_order": {"agree": 1, "disagree": 0}, "mean_difference": 0.715, "mean_absolute_difference_as_percent_of_the_mean_size": 386.5, "mean_absolute_difference_in_changes_between_members_as_percent_of_their_mean_size": 30.4}}}, {"quantity": "the adsorption energy, in eV", "methods_and_checks": ["Plane-wave PAW DFT on slabs in the DFT code, with no zero-point terms. A learned potential proposed the structures, r²SCAN+rVV10 converged them, and any other method is a single point on those. This sort of step missed our check against measurements. Against 4 measured apparent activation energies, of silanes with silica's OH and of water with Al–CH₃, with zero-point terms added, r²SCAN+rVV10 was off by 0.27 eV on average (31% of their mean size), and too low in 2. On the same structures the error was 0.26 eV (30%) in HSE06-D3(BJ), 0.28 eV (33%) in rev-vdW-DF2, 0.48 eV (56%) in RPBE. Of 5 differences over 0.3 eV between those cases, r²SCAN+rVV10 had the right sign in 3, and was off by 0.45 eV (55%) on average. One reference was measured in supercritical CO₂, and one is our slope through two measured rates. No barrier of a metal precursor, or on a nitride, was checked. As a rough test of energies, one molecule's ligand exchanges in r²SCAN+rVV10 released this share of a whole cycle's measured heat, which includes the film's condensation: 72% for Al₂O₃. RPBE has no dispersion term, so can put a state that dispersion binds, as it does a large adsorbed molecule, far too high. The methods' agreement is therefore also counted without it."], "members": [{"member": "AlMe₂(OiPr) monomer", "note": "In its adsorbed state a bond of the surface's own has already changed.", "r²SCAN+rVV10": -0.8, "HSE06-D3(BJ)": -0.76, "rev-vdW-DF2": -0.69, "RPBE": -0.12, "ωB97M-V": -0.7}, {"member": "AlMe₂Cl monomer", "note": "Its own record lists a doubt. Its path starts with one bond already parted, for which no saddle was located.", "r²SCAN+rVV10": -0.92, "HSE06-D3(BJ)": -0.86, "rev-vdW-DF2": -0.79, "RPBE": -0.28, "ωB97M-V": -0.84}, {"member": "AlMe₃ monomer", "note": "Its own record lists a doubt. In its adsorbed state a bond of the surface's own has already changed.", "r²SCAN+rVV10": -1.06, "HSE06-D3(BJ)": -1.03, "rev-vdW-DF2": -0.92, "RPBE": -0.38, "ωB97M-V": -0.96}], "agreement": {"margin": 0.03, "all methods but RPBE": {"on_each_member's_sign": {"agree": 3, "disagree": 0}, "on_each_pair's_order": {"agree": 3, "disagree": 0}}, "all methods": {"on_each_member's_sign": {"agree": 3, "disagree": 0}, "on_each_pair's_order": {"agree": 3, "disagree": 0}}, "HSE06-D3(BJ) against r²SCAN+rVV10": {"on_each_member's_sign": {"agree": 3, "disagree": 0}, "on_each_pair's_order": {"agree": 3, "disagree": 0}, "mean_difference": 0.0433, "mean_absolute_difference_as_percent_of_the_mean_size": 4.7, "mean_absolute_difference_in_changes_between_members_as_percent_of_their_mean_size": 11.5}, "rev-vdW-DF2 against r²SCAN+rVV10": {"on_each_member's_sign": {"agree": 3, "disagree": 0}, "on_each_pair's_order": {"agree": 3, "disagree": 0}, "mean_difference": 0.127, "mean_absolute_difference_as_percent_of_the_mean_size": 13.7, "mean_absolute_difference_in_changes_between_members_as_percent_of_their_mean_size": 11.5}, "ωB97M-V against r²SCAN+rVV10": {"on_each_member's_sign": {"agree": 3, "disagree": 0}, "on_each_pair's_order": {"agree": 3, "disagree": 0}, "mean_difference": 0.0933, "mean_absolute_difference_as_percent_of_the_mean_size": 10.1, "mean_absolute_difference_in_changes_between_members_as_percent_of_their_mean_size": 7.7}, "RPBE against r²SCAN+rVV10": {"on_each_member's_sign": {"agree": 3, "disagree": 0}, "on_each_pair's_order": {"agree": 3, "disagree": 0}, "mean_difference": 0.667, "mean_absolute_difference_as_percent_of_the_mean_size": 71.9, "mean_absolute_difference_in_changes_between_members_as_percent_of_their_mean_size": 15.4}}}, {"quantity": "the reaction energy, in eV", "methods_and_checks": ["Plane-wave PAW DFT on slabs in the DFT code, with no zero-point terms. A learned potential proposed the structures, r²SCAN+rVV10 converged them, and any other method is a single point on those. This sort of step missed our check against measurements. Against 4 measured apparent activation energies, of silanes with silica's OH and of water with Al–CH₃, with zero-point terms added, r²SCAN+rVV10 was off by 0.27 eV on average (31% of their mean size), and too low in 2. On the same structures the error was 0.26 eV (30%) in HSE06-D3(BJ), 0.28 eV (33%) in rev-vdW-DF2, 0.48 eV (56%) in RPBE. Of 5 differences over 0.3 eV between those cases, r²SCAN+rVV10 had the right sign in 3, and was off by 0.45 eV (55%) on average. One reference was measured in supercritical CO₂, and one is our slope through two measured rates. No barrier of a metal precursor, or on a nitride, was checked. As a rough test of energies, one molecule's ligand exchanges in r²SCAN+rVV10 released this share of a whole cycle's measured heat, which includes the film's condensation: 72% for Al₂O₃. RPBE has no dispersion term, so can put a state that dispersion binds, as it does a large adsorbed molecule, far too high. The methods' agreement is therefore also counted without it."], "members": [{"member": "AlMe₂(OiPr) monomer", "r²SCAN+rVV10": -1.62, "HSE06-D3(BJ)": -1.5, "rev-vdW-DF2": -1.56, "RPBE": -1.6, "ωB97M-V": -1.55}, {"member": "AlMe₂Cl monomer", "note": "Its own record lists a doubt.", "r²SCAN+rVV10": -1.61, "HSE06-D3(BJ)": -1.47, "rev-vdW-DF2": -1.53, "RPBE": -1.53, "ωB97M-V": -1.54}, {"member": "AlMe₃ monomer", "note": "Its own record lists a doubt.", "r²SCAN+rVV10": -1.98, "HSE06-D3(BJ)": -1.82, "rev-vdW-DF2": -1.89, "RPBE": -1.84, "ωB97M-V": -1.92}], "agreement": {"margin": 0.03, "all methods but RPBE": {"on_each_member's_sign": {"agree": 3, "disagree": 0}, "on_each_pair's_order": {"agree": 2, "disagree": 0, "too_close_to_tell": 1}}, "all methods": {"on_each_member's_sign": {"agree": 3, "disagree": 0}, "on_each_pair's_order": {"agree": 2, "disagree": 0, "too_close_to_tell": 1}}, "HSE06-D3(BJ) against r²SCAN+rVV10": {"on_each_member's_sign": {"agree": 3, "disagree": 0}, "on_each_pair's_order": {"agree": 2, "disagree": 0, "too_close_to_tell": 1}, "mean_difference": 0.14, "mean_absolute_difference_as_percent_of_the_mean_size": 8.1, "mean_absolute_difference_in_changes_between_members_as_percent_of_their_mean_size": 10.8}, "rev-vdW-DF2 against r²SCAN+rVV10": {"on_each_member's_sign": {"agree": 3, "disagree": 0}, "on_each_pair's_order": {"agree": 2, "disagree": 0, "too_close_to_tell": 1}, "mean_difference": 0.0767, "mean_absolute_difference_as_percent_of_the_mean_size": 4.4, "mean_absolute_difference_in_changes_between_members_as_percent_of_their_mean_size": 8.1}, "ωB97M-V against r²SCAN+rVV10": {"on_each_member's_sign": {"agree": 3, "disagree": 0}, "on_each_pair's_order": {"agree": 2, "disagree": 0, "too_close_to_tell": 1}, "mean_difference": 0.0667, "mean_absolute_difference_as_percent_of_the_mean_size": 3.8, "mean_absolute_difference_in_changes_between_members_as_percent_of_their_mean_size": 2.7}, "RPBE against r²SCAN+rVV10": {"on_each_member's_sign": {"agree": 3, "disagree": 0}, "on_each_pair's_order": {"agree": 2, "disagree": 0, "too_close_to_tell": 1}, "mean_difference": 0.08, "mean_absolute_difference_as_percent_of_the_mean_size": 4.6, "mean_absolute_difference_in_changes_between_members_as_percent_of_their_mean_size": 32.4}}}]}